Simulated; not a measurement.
{"title": "A matched pair for the selective deposition of Ru: Ru(acac)₂(CO)₂, with no inhibitor, on oxidised Co and on SiO₂", "precursor": "Ru(acac)₂(CO)₂ [bis(acetylacetonato)dicarbonylruthenium]", "co-reactant": "H₂ [hydrogen]", "series": ["Selective deposition: Ru(acac)₂(CO)₂ [bis(acetylacetonato)dicarbonylruthenium], with no inhibitor, on two surfaces. The first is each member in turn, and the second is amorphous SiO₂ with 4.1 OH per nm²", "Selective deposition: each precursor, with no inhibitor, on two surfaces. The first is wurtzite CoO(0001) with 5.7 bridging OH per nm² (a model of cobalt's native oxide), and the second is amorphous SiO₂ with 4.1 OH per nm²"], "method": "Plane-wave PAW DFT, on periodic slabs. Learned potentials quenched any glass and proposed the poses and paths, and r²SCAN+rVV10 refined the lowest, so it gives the structures, bond lengths and charges. The other functionals' energies are single points on those structures, with hybrids only where the slab has a gap. A lower pose or path may exist, and only a few sorts of first reaction were searched.", "known_errors": "Such calculations failed our test of whether they predict a measured selectivity. A kinetic rule, which we fixed beforehand, turned their energies into a call of growth on one surface, on the other, or with no selectivity. It was right for 22 of 50 published cases (44%), where always saying “no selectivity” is right for 25. Of the 25 selective cases it got 6 and had 3 backwards, and it called 9 of the other 25 selective. Where all the functionals agreed it was right for 19 of 38. On 24 further cases it got 11, as does that same guess. This tests the slabs, the energies and that rule together, and says nothing of any one energy's accuracy. The simpler comparisons of rates that are given here weren't tested themselves, and neither they nor the methods' agreement should be read as a forecast of whether or where a film grows. Each surface is one small, ideal patch, which is taken to stay as it is. A rate is that of the most reactive site that was found, however scarce, so a face with few such sites can seem as reactive as one with many. Steps, grain boundaries, dirt, later reactions, the precursor's decomposition in the gas and the growth of nuclei are left out, so a ratio of first steps' rates isn't a film's selectivity. This method's transition states missed our check against measurements: r²SCAN+rVV10 put 18 of 19, mostly of small molecules on silicon and metals, lower against the gas than experiments do, and was off by 0.38 eV on average (76% of their mean size, or 3.7 decades in a rate at 250 °C), and rev-vdW-DF2 by 0.30 eV (59%). A second check judged r²SCAN+rVV10's mean errors by pass marks that we fixed beforehand. Its measurements are mostly of small molecules, and its desorptions mostly of weakly bound ones, near 200 K. The 55 free-energy barriers to desorption from metals were 22% off, mostly too high, which passes, but is no better than guessing one value for all (rev-vdW-DF2 was 30% off, mostly too low, and misses). Without Au and Ag r²SCAN+rVV10's error is 32%, which would miss. The 31 on bare oxides and graphite were 18% off, which passes (rev-vdW-DF2 was 29% off, and misses). The 20 prefactors of desorption were 1.5 decades off, mostly too high, which only just passes, but is no better than guessing one value for all. The 16 free-energy barriers to a first reaction on metals were 26% off, mostly too low, which misses (rev-vdW-DF2 was 26% off, mostly too low, and misses). The 14 free-energy barriers to a layer's decomposition on metals were 51% off, mostly too high, which misses, and is no better than guessing one value for all (rev-vdW-DF2 was 50% off, and misses). The worst was four times too high, in a perfect layer that left its fragments no free site, and 3 more layers gave no value. The 10 chances that a precursor reacts at a collision were 4.2 decades off, too high in 8, which misses, and is no better than guessing one value for all (rev-vdW-DF2 was 4.0 decades off, too high in 8, and misses). About half of those references are our estimates from the dose that saturates a face, whereas the calculation is for its best site. The 12 chances that H₂ or CH₄ reacts at a collision with a metal were 1.6 decades off, too high in 12, which passes (rev-vdW-DF2 was 1.0 decades off, too high in 10, and passes). The 43 full layers' densities were 27% off, which misses. On metals the outcome was right for 42 of 43 molecules that react on heating, and 18 of 27 that leave whole, which misses. Another 5 of its slowest cases hadn't ended. No rate was checked for a precursor of Mo, Ru or Hf, on a native oxide, or for any precursor on a layer. On the cobalt oxide, rev-vdW-DF2 and optB88-vdW nearly close the slab's gap (to 0.1 and 0.2 eV, against 0.9 in r²SCAN+rVV10 and 2.6 in HSE06-D3(BJ)), so their values there deserve less trust. For two layers' loss by heat they put the products 0.4 to 1.1 eV (18 to 36%) below r²SCAN+rVV10's, where HSE06-D3(BJ) put them 0.3 eV above. The SiO₂ slab isn't in its lowest form. The values here count from the slab as it was prepared, unless they say otherwise.", "definitions": "Energies are electronic ones, in eV, with no zero-point term. A binding energy, a top and a reaction energy count from the surface and the molecule apart, and are negative where they lie lower. A reaction's top is its highest saddle, or what stands in for one, and its products may lie higher still. Its barrier is that top above the whole molecule's bound state, as it's given. No barrier was searched between that state and the gas or a path's start, so the desorption barrier is taken as the binding's size. A reaction's values are those of the site where its path was followed, and its product may lie lower at another. A table of the fastest reaction's rates takes each method's own fastest at each temperature. A star marks what is bound to the surface, and ·H a molecule or ligand that has taken up a hydrogen.", "rates": {"about": "Rates are by transition-state theory, from each named method's energies on r²SCAN+rVV10's structures, with a value for each temperature. The spread is the range of the methods' logarithms. rev-vdW-DF2 and optB88-vdW are close kin, so their agreement shows little. Gases are ideal, with their translation, rigid rotation, symmetry number and spin. Calculated vibrations are r²SCAN+rVV10's harmonic ones, of the whole molecule and of the surface's light atoms that it engages. A small imaginary one counts as real, and any under 50 cm⁻¹ is raised to that. Estimated vibrations come from a rule of ours, which turns a gas's rigid motions into soft vibrations and is fitted to calculated ones, so their prefactors are only typical ones. On 919 calculated states, most of them outside that fit, it misses the free energy's thermal part by 12% on average (about 13-fold in a rate at 280 °C), and by far more with bulky ligands, so it's shifted to match a like calculated state where there is one. Every site is taken to cover 0.2 nm², to match the calculated one, to ignore its neighbours and to trap each molecule that strikes it while it's empty. Desorption follows from that by detailed balance. “At once” marks a constant over kT/h, about 10¹³ s⁻¹, where this theory fails and no spread is given. A reaction's rate is how fast an unreacted site is converted for good, if that were its only reaction. A product can fall back until its by-product leaves, or until a further step uses it up, which is assumed to take a second. Only the time that a site spends unreacted is counted, so a rate can exceed that step's. The rate includes the wait for a molecule, so it can't exceed the collisions, and methods that all reach that limit may still differ on the barrier. Tunnelling, other conformers and a weakly bound molecule's free gliding are left out, so the spread isn't the whole error. These are single steps on an ideal face, and not rates of growth.", "celsius": [150, 250, 350], "pressures_Pa": {"precursor": 10, "co-reactant": 100}}, "surfaces": {"oxidised Co": {"is": "wurtzite CoO(0001) with 5.7 bridging OH per nm² (a model of cobalt's native oxide)", "note": "A real native oxide is disordered, has the metal beneath it, and is closer to Co(OH)₂ and rock-salt CoO, whose Co has six bonds. Wurtzite stands in for those because a rock-salt slab had several orbital states within about 0.1 eV, between which repeated runs differed. No Hubbard U is applied to Co.", "slab's_band_edges_from_the_vacuum_eV": {"r²SCAN+rVV10": {"highest_filled": -4.19, "lowest_empty": -3.25}, "HSE06-D3(BJ)": {"highest_filled": -5.26, "lowest_empty": -2.65}}}, "SiO₂": {"is": "amorphous SiO₂ with 4.1 OH per nm²", "note": "This is one patch of 1.5 nm² of one glass, whose sites differ from each other and from other patches'. It has strained small rings, and hollows about 5 Å deep.", "slab's_band_edges_from_the_vacuum_eV": {"r²SCAN+rVV10": {"highest_filled": -8.15, "lowest_empty": -1.93}, "HSE06-D3(BJ)": {"highest_filled": -9.09, "lowest_empty": -1.75}}}}, "precursor_on_the_clean_surfaces": {"oxidised Co": {"cell": "1.40 nm², 120 atoms before the gas, 1×1 k-points and 540 eV", "doubts": ["Some of these results are doubtful; see the notes after them."], "whole_molecule": {"held_by": "2 hydrogen bonds between its O and the face's H", "shortest_distances_Å": {"its O to the face's H": 1.82}, "bader_charge_of_the_bound_molecule_e": -0.06, "binding_energy_eV": {"r²SCAN+rVV10": -1.16, "rev-vdW-DF2": -0.82, "optB88-vdW": -1.18, "HSE06-D3(BJ)": -1.13, "spread": "0.36 eV (31%)"}, "vibrations": "calculated", "desorption": {"log10_prefactor_per_second_at_250_C": 19.0, "log10_rate_constant_per_second": {"r²SCAN+rVV10": [10.3], "rev-vdW-DF2": [10.2, 11.9, 13.1], "optB88-vdW": [6.0, 8.5, 10.2], "HSE06-D3(BJ)": [6.6, 9.0, 10.6]}}}, "fastest_reaction_by_r²SCAN+rVV10_at_250_C": {"equation": "Ru(acac)₂(CO)₂ → Ru(acac)(CO)₂* + acac*", "doubts": ["Some of these results are doubtful; see the notes after them."], "sort": "scission of its Ru–acac bond", "lengths_at_its_top_Å": {"Ru–O, parting": 2.66, "Ru–O, forming": 2.84, "O–Co, forming": 2.13}, "bader_charge_of_the_gas's_atoms_at_its_end_e": -0.21, "barrier_eV": {"rev-vdW-DF2": 1.11, "optB88-vdW": 1.01, "HSE06-D3(BJ)": 1.02}, "top_eV": {"r²SCAN+rVV10": -0.18, "rev-vdW-DF2": 0.29, "optB88-vdW": -0.16, "HSE06-D3(BJ)": -0.11, "spread": "0.47 eV (261%)"}, "reaction_energy_eV": {"r²SCAN+rVV10": -1.54, "rev-vdW-DF2": -0.97, "optB88-vdW": -1.41, "HSE06-D3(BJ)": -1.37, "spread": "0.57 eV (37%)"}, "vibrations": "calculated", "log10_prefactor_per_second_at_250_C": 12.5, "notes_on_the_results": {"doubts": ["By r²SCAN+rVV10 at 250 °C its product mostly falls back, so its rate rests on the assumed further step, and would be higher if that is quicker.", "Another proposed path, which might be lower, came to nothing in DFT.", "The total spin changes on its way, and that crossing wasn't calculated.", "Its saddle is very loose, or another motion's.", "Its reaction energy is that of a lower form of the product, to which no way was calculated."]}}, "log10_rate_of_the_fastest_reaction_per_site_per_second": {"r²SCAN+rVV10": [0.0], "rev-vdW-DF2": [-3.3, -5.8, -7.5], "optB88-vdW": [0.2, -3.0, -4.1], "HSE06-D3(BJ)": [-4.1]}, "other_reactions": [{"equation": "Ru(acac)₂(CO)₂ → RuC₁₂H₁₄O₆*, with new covalent bonds", "doubts": ["Some of these results are doubtful; see the notes after them."], "r²SCAN+rVV10": {"top_eV": -0.6, "reaction_energy_eV": -1.44}, "notes_on_the_results": {"doubts": ["At 250 °C its product mostly falls back.", "Its reaction energy is that of a lower form of the product, to which no way was calculated."]}}, {"equation": "O–H* + Ru(acac)₂(CO)₂ → O–Ru(acac)(CO)₂* + Hacac", "doubts": ["Its rate, and any one energy for its whole equation, let the by-product leave as the product takes its settled form, which has more bonds to the face. No barrier to that was searched for, so the rate is an upper limit."], "r²SCAN+rVV10": {"top_eV": 0.08}}], "notes_on_the_results": {"doubts": ["The lowest pose, at -1.67 eV in r²SCAN+rVV10, has one of the molecule's own bonds open. It isn't taken as the bound molecule, as a reaction's path opens such a bond on its way. That can be easy, and a molecule that settles in that pose is held more firmly, and may face higher barriers, than is given.", "D3's coefficients for Ru switch near these structures, by a step of about 0.12 eV for each such atom, so HSE06-D3(BJ)'s values are less sure."]}}, "SiO₂": {"cell": "1.45 nm², 101 atoms before the gas, 1×1 k-points and 540 eV", "doubts": ["Some of these results are doubtful; see the notes after them."], "whole_molecule": {"held_by": "2 hydrogen bonds between its O and the face's H", "shortest_distances_Å": {"its O to the face's H": 1.76}, "bader_charge_of_the_bound_molecule_e": 0.08, "binding_energy_eV": {"r²SCAN+rVV10": -1.33, "rev-vdW-DF2": -1.21, "optB88-vdW": -1.55, "HSE06-D3(BJ)": -1.38, "ωB97M-V": -1.39, "spread": "0.34 eV (26%)"}, "vibrations": "calculated", "desorption": {"log10_prefactor_per_second_at_250_C": 20.5, "log10_rate_constant_per_second": {"r²SCAN+rVV10": [5.7, 10.5], "rev-vdW-DF2": [7.1, 9.7, 11.4], "optB88-vdW": [3.1, 6.4, 8.7], "HSE06-D3(BJ)": [5.1, 8.1, 10.0], "ωB97M-V": [5.0, 8.0, 10.0]}}}, "fastest_reaction_by_r²SCAN+rVV10_at_250_C": {"equation": "O–H* + Ru(acac)₂(CO)₂ → O–Ru(acac)(CO)₂* + Hacac", "doubts": ["Its top is the highest structure on the lowest way through all that DFT's search calculated, and may be no true saddle.", "Its rate, and any one energy for its whole equation, let the by-product leave as the product takes its settled form, which has more bonds to the face. No barrier to that was searched for, so the rate is an upper limit.", "Some of these results are doubtful; see the notes after them."], "sort": "exchange of its acac with the face's O–H", "lengths_at_its_top_Å": {"O–H, parting": 1.04, "H–O, forming": 1.41, "Ru–O, forming": 2.68}, "barrier_eV": {"r²SCAN+rVV10": 1.12, "rev-vdW-DF2": 1.08, "optB88-vdW": 1.03, "HSE06-D3(BJ)": 0.98, "ωB97M-V": 1.16, "spread": "0.18 eV (16%)"}, "top_eV": {"r²SCAN+rVV10": -0.21, "rev-vdW-DF2": -0.13, "optB88-vdW": -0.52, "HSE06-D3(BJ)": -0.4, "ωB97M-V": -0.23, "spread": "0.39 eV (186%)"}, "vibrations": "calculated", "log10_prefactor_per_second_at_250_C": 12.5, "notes_on_the_results": {"doubts": ["An approximate top stands in for its transition state, so its rate is rough.", "On its path the molecule comes near its periodic image, so the values include that contact."]}}, "log10_rate_of_the_fastest_reaction_per_site_per_second": {"r²SCAN+rVV10": [-1.8, -2.2, -2.5], "rev-vdW-DF2": [-2.7, -3.0, -3.1], "optB88-vdW": [0.0, 0.7, 0.0], "HSE06-D3(BJ)": [0.3, -0.4, -1.0], "ωB97M-V": [-1.6, -2.0, -2.4], "spread": [3.0, 3.7, 3.1]}, "other_reactions": [{"equation": "Ru(acac)₂(CO)₂ → Ru(acac)₂(CO)* + CO", "r²SCAN+rVV10": {"top_eV": 0.81}}], "notes_on_the_results": {"doubts": ["D3's coefficients for Ru switch near these structures, by a step of about 0.09 eV for each such atom, so HSE06-D3(BJ)'s values are less sure."]}}}, "co_reactant_on_the_clean_surface": {"oxidised Co": {"cell": "1.40 nm², 120 atoms before the gas, 1×1 k-points and 540 eV", "whole_molecule": {"held_by": "no bond or hydrogen bond, going by distances", "shortest_distances_Å": {"its H to the face's Co": 2.86}, "bader_charge_of_the_bound_molecule_e": -0.01, "binding_energy_eV": {"r²SCAN+rVV10": -0.11, "rev-vdW-DF2": -0.05, "optB88-vdW": -0.08, "HSE06-D3(BJ)": -0.12, "spread": "0.07 eV (64%)"}, "vibrations": "calculated", "desorption": {"log10_rate_constant_per_second": {"r²SCAN+rVV10": [12.8, 12.9, 12.9], "rev-vdW-DF2": ["at once", "at once", "at once"], "optB88-vdW": ["at once", "at once", 13.1], "HSE06-D3(BJ)": [12.7, 12.8, 12.8]}}}, "fastest_reaction_by_r²SCAN+rVV10_at_250_C": {"equation": "OH* + H₂ → H* + H₂O (one of its paths)", "doubts": ["Some of these results are doubtful; see the notes after them."], "sort": "condensation of its H–H with the face's O–H group", "lengths_at_its_top_Å": {"H–H, parting": 0.81, "H–O, forming": 1.74, "Co–H, forming": 1.81}, "barrier_eV": {"r²SCAN+rVV10": 0.41, "rev-vdW-DF2": 0.33, "optB88-vdW": 0.36, "HSE06-D3(BJ)": 0.44, "spread": "0.11 eV (27%)"}, "top_eV": {"r²SCAN+rVV10": 0.3, "rev-vdW-DF2": 0.28, "optB88-vdW": 0.28, "HSE06-D3(BJ)": 0.32, "spread": "0.04 eV (13%)"}, "reaction_energy_with_the_by_product_in_the_gas_eV": {"rev-vdW-DF2": 0.51, "optB88-vdW": 0.64, "HSE06-D3(BJ)": 0.97}, "desorption_barrier_of_the_by_product_eV": {"r²SCAN+rVV10": 1.15, "rev-vdW-DF2": 0.73, "optB88-vdW": 0.81, "HSE06-D3(BJ)": 1.19, "spread": "0.46 eV (40%)"}, "vibrations": "calculated and estimated", "notes_on_the_results": {"doubts": ["Its top has no imaginary vibration among the atoms that were moved, so it's very flat, or needs more of the face to move."]}}, "log10_rate_of_the_fastest_reaction_per_site_per_second": {"r²SCAN+rVV10": [-5.0, -2.7, -1.1], "rev-vdW-DF2": [-0.1, 0.9], "optB88-vdW": [-0.9, 0.5, 1.3], "HSE06-D3(BJ)": [-4.8, -2.5, -1.0]}, "other_reactions": [{"equation": "H₂ → H* + H*", "r²SCAN+rVV10": {"top_eV": 0.29, "reaction_energy_eV": -0.16}, "notes_on_the_results": {"doubts": ["At 250 °C its product mostly falls back."]}}, {"equation": "OH* + H₂ → H* + H₂O (one of its paths)", "doubts": ["Some of these results are doubtful; see the notes after them."], "r²SCAN+rVV10": {"top_eV": 0.2, "reaction_energy_with_the_by_product_in_the_gas_eV": 1.33}, "notes_on_the_results": {"doubts": ["Its rate has the by-product leave before the product takes its settled form. If the two go together, the reaction may last more readily than its rate says, by up to 3.2 decades in r²SCAN+rVV10 at 250 °C."]}}]}}, "co_reactant_on_what_the_precursor_leaves_at_250_C": {"oxidised Co": {"the_fragment": "It's the product of Ru(acac)₂(CO)₂ → Ru(acac)(CO)₂* + acac*. The fragment is taken as given. By r²SCAN+rVV10 at 250 °C and 10 Pa it forms at 10^-1.4 s⁻¹ for each site, and falls back at 10^1.2 s⁻¹. That first reaction has doubts of its own. An atom that is called the face's may be the fragment's.", "cell": "1.40 nm², 153 atoms before the gas, 1×1 k-points and 540 eV", "doubts": ["Some of these results are doubtful; see the notes after them."], "whole_molecule": {"held_by": "no bond or hydrogen bond, going by distances", "shortest_distances_Å": {"its H to the face's O": 2.53}, "bader_charge_of_the_bound_molecule_e": 0.0, "binding_energy_eV": {"r²SCAN+rVV10": -0.05, "rev-vdW-DF2": -0.05, "optB88-vdW": -0.07, "HSE06-D3(BJ)": -0.07, "spread": "0.02 eV"}, "vibrations": "calculated", "desorption": {"log10_prefactor_per_second_at_250_C": 12.5, "log10_rate_constant_per_second": {"r²SCAN+rVV10": ["at once", 12.9, 12.9], "rev-vdW-DF2": ["at once", 13.0, 12.9], "optB88-vdW": [12.9, 12.8, 12.8], "HSE06-D3(BJ)": [12.8, 12.8, 12.7], "spread": [null, 0.2, 0.2]}}}, "fastest_reaction_by_r²SCAN+rVV10_at_250_C": {"equation": "Ru(acac)(CO)₂* + H₂ → RuH(CO)₂* + Hacac", "doubts": ["Some of these results are doubtful; see the notes after them."], "sort": "transfer of its hydrogen to the fragment's acac", "lengths_at_its_top_Å": {"H–H, parting": 0.76, "H–O, forming": 2.2, "Ru–H, forming": 2.45}, "barrier_eV": {"rev-vdW-DF2": 1.11, "optB88-vdW": 1.09, "HSE06-D3(BJ)": 0.92}, "top_eV": {"rev-vdW-DF2": 1.06, "optB88-vdW": 1.02, "HSE06-D3(BJ)": 0.85}, "reaction_energy_with_the_by_product_in_the_gas_eV": {"r²SCAN+rVV10": 0.52, "rev-vdW-DF2": 0.3, "optB88-vdW": 0.6, "HSE06-D3(BJ)": 0.22, "spread": "0.38 eV (73%)"}, "vibrations": "calculated", "log10_prefactor_per_second_at_250_C": 10.5, "notes_on_the_results": {"doubts": ["Another proposed path, which might be lower, came to nothing in DFT."]}}, "log10_rate_of_the_fastest_reaction_per_site_per_second": {"rev-vdW-DF2": [-9.4, -6.8, -5.1], "optB88-vdW": [-9.0, -6.5, -4.8], "HSE06-D3(BJ)": [-7.0, -4.9, -3.4]}, "notes_on_the_results": {"doubts": ["D3's coefficients for Ru switch near these structures, by a step of about 0.08 eV for each such atom, so HSE06-D3(BJ)'s values are less sure."]}}, "SiO₂": {"the_fragment": "It's the product of O–H* + Ru(acac)₂(CO)₂ → O–Ru(acac)(CO)₂* + Hacac. The fragment is taken as given. By r²SCAN+rVV10 at 250 °C and 10 Pa it forms at 10^-2.2 s⁻¹ for each site. That first reaction has doubts of its own. An atom that is called the face's may be the fragment's.", "cell": "1.45 nm², 119 atoms before the gas, 1×1 k-points and 540 eV", "doubts": ["Some of these results are doubtful; see the notes after them."], "whole_molecule": {"held_by": "2 bonds between its H and the face's Ru", "shortest_distances_Å": {"its H to the face's Ru": 1.74}, "its_most_stretched_bond": "H–H, by 13%", "bader_charge_of_the_bound_molecule_e": 0.06, "binding_energy_eV": {"r²SCAN+rVV10": -0.4, "rev-vdW-DF2": -0.38, "optB88-vdW": -0.48, "HSE06-D3(BJ)": -0.61, "ωB97M-V": -0.5, "spread": "0.23 eV (58%)"}, "vibrations": "calculated"}, "fastest_reaction_by_r²SCAN+rVV10_at_250_C": {"equation": "Ru(acac)(CO)₂* + H₂ → RuH(CO)₂* + Hacac", "doubts": ["Its top is the highest structure on the lowest way through all that DFT's search calculated, and may be no true saddle.", "Some of these results are doubtful; see the notes after them."], "sort": "transfer of its hydrogen to the fragment's acac", "lengths_at_its_top_Å": {"H–H, parting": 1.12, "H–O, forming": 1.25, "Ru–H, forming": 1.67}, "barrier_eV": {"r²SCAN+rVV10": 0.87, "rev-vdW-DF2": 0.82, "optB88-vdW": 0.88, "HSE06-D3(BJ)": 0.85, "ωB97M-V": 0.98, "spread": "0.16 eV (18%)"}, "top_eV": {"r²SCAN+rVV10": 0.47, "rev-vdW-DF2": 0.44, "optB88-vdW": 0.4, "HSE06-D3(BJ)": 0.23, "ωB97M-V": 0.48, "spread": "0.25 eV (53%)"}, "reaction_energy_with_the_by_product_in_the_gas_eV": {"r²SCAN+rVV10": 0.74, "rev-vdW-DF2": 0.67, "optB88-vdW": 0.89, "HSE06-D3(BJ)": 0.42, "ωB97M-V": 0.73, "spread": "0.47 eV (64%)"}, "vibrations": "calculated", "log10_prefactor_per_second_at_250_C": 12.9, "notes_on_the_results": {"doubts": ["An approximate top stands in for its transition state, so its rate is rough."]}}, "log10_rate_of_the_fastest_reaction_per_site_per_second": {"r²SCAN+rVV10": [-1.4, -0.6], "rev-vdW-DF2": [-2.2, -1.1, -0.4], "optB88-vdW": [-2.2, -0.8, 0.0], "HSE06-D3(BJ)": [0.3, 0.9, 1.3], "ωB97M-V": [-0.7]}, "notes_on_the_results": {"doubts": ["The face has rearranged under the bound molecule, in that 1 of its Ru–O bonds parted. The binding includes that, and no barrier to it was searched for.", "D3's coefficients for Ru switch near these structures, by a step of about 0.09 eV for each such atom, so HSE06-D3(BJ)'s values are less sure."]}}}, "comparison": {"about": "These are calculated steps on ideal slabs, and no forecast of whether or where a film grows, even where the methods agree. A rule that we built on such steps called 22 of 50 published cases of selective deposition rightly (44%), where always saying “no selectivity” gets 25. What follows comes from the same states as the rates above. The precursor's uptake is how often an empty site gains it for at least a second. Where the bound molecule stays that long, every collision is assumed to count, less any that a calculated saddle before that state turns back. Otherwise it's the collisions times the chance of its likeliest reaction that leaves its central atom there. It has a range where a product can fall back or carry that atom off, or where the whole molecule, if it ignored its neighbours, would fill most sites but leaves within a second, as the further step that uses that state up takes a second or no time. Where r²SCAN+rVV10 has a by-product leave within that second, its calculated exit is the further step, and gives no range.", "log10_of_the_precursor's_uptake_on_oxidised Co_over_that_on_SiO₂": {"rev-vdW-DF2": ["-0.6 to 3.2", "-2.9 to 2.8", "-4.4 to 2.6"], "optB88-vdW": ["-3.9 to 2.9", "-3.6 to 2.5", "-4.1 to 2.4"]}, "at_250_C": "By r²SCAN+rVV10, on oxidised Co the precursor is taken up by reacting (Ru(acac)₂(CO)₂ → Ru(acac)(CO)₂* + acac*), at about 10^-3 s⁻¹, or at about 10^3 s⁻¹ if the product of another path (Ru(acac)₂(CO)₂ → RuC₁₂H₁₄O₆*, with new covalent bonds), which can fall back, is used up at once. On oxidised Co that reaction may have an easier way than the one that is given, so the rate may be too low. On SiO₂ the precursor is taken up by reacting (O–H* + Ru(acac)₂(CO)₂ → O–Ru(acac)(CO)₂* + Hacac), at very roughly 10^-2 s⁻¹. On SiO₂ the top is approximate, so the rate is rough. On SiO₂ part of that reaction's way has no calculated top, so the rate may be too high. Its calculated uptake is left undecided between the two by all 4 methods."}, "run_times": {"about": "Measured hours of all the calculations that this pair draws on, most of which other records share. A card is a GPU.", "programs": ["dft", "dft", "PET-MAD-S 1.6.0", "PET-OMat-S 1.0.0", "dft-python", "simple-dftd3 1.7"], "r²SCAN+rVV10": {"core_hours": 2505.67, "card_hours": 1.32}, "rev-vdW-DF2": {"core_hours": 59.28}, "optB88-vdW": {"core_hours": 62.45}, "HSE06-D3(BJ)": {"core_hours": 406.82, "card_hours": 0.18}, "ωB97M-V": {"core_hours": 306.6, "card_hours": 0.01}, "searches, and other runs": {"core_hours": 432.27, "card_hours": 0.43}}}